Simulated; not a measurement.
{"fragment": "SiH2Cl2", "formula": "SiH2Cl2", "covered_by": "(Cp)*, 3 in the cell, or 1.9 a nm²", "abbreviations": {"Cp": "cyclopentadienyl, C5H5"}, "face": "NiSi(111)", "about": "Part of a network of reactions for the thermal atomic layer deposition of NiSi on itself. The slab was cut from the crystal at rev-vdW-DF2's lattice (a = 5.156, b = 3.364, c = 5.600 Å), and is 8.2 Å thick, with its lowest 57% of atoms held and Ni and Si outermost. In rev-vdW-DF2 it had the lowest surface energy, by only 1 to 3%, of 39 endings of 9 low-index faces that aren't polar, each in its smallest cell, at chemical potentials midway between those of the film's equilibria with its two neighbouring solids. In rev-vdW-DF2's tests of this slab with Cl, CO and an adatom, a finer k-mesh than the energies' moved an energy of adsorption by up to 0.01 eV (0.8%), a wider cell (where the site was the same) by 0.009 eV (0.7%), and more held layers by 0.03 eV (2.3%), where the percentages are of those energies' mean size.", "method": "Plane-wave PAW DFT in our DFT code. rev-vdW-DF2 made the structures and vibrations, from starts that learned potentials proposed, and r²SCAN+rVV10, optB88-vdW and RPBE are single points on those structures. optB88-vdW is close kin to rev-vdW-DF2, so their agreement shows little. RPBE has no dispersion, so it binds large fragments too weakly, to the slab and to each other. A star marks what is adsorbed. Energies are electronic, with no zero-point energy unless they say so. PET-MAD ran with D3 dispersion. The slab is Ni56Si64, with its lowest 68 atoms held, in a cell of 1.54 nm² by 27.5 Å, with a dipole correction. Its k-mesh is 2×2 shifted for structures and 3×3 shifted for energies, which are extrapolated from a Gaussian smearing of 0.2 eV. Each energy had a search for lower electronic states. rev-vdW-DF2's also tested for a magnet, and the other methods have spin only where it found one. In a bond or a structure the slab's atoms are marked (s) and the layer's (l), and z is from the slab's highest atom under the layer alone. Atoms count as bonded within 1.22 times the sum of their covalent radii plus 0.1 Å, and hollows of different stacking aren't told apart. Wavenumbers are with the slab held still, so by the reduced mass the stretch of a bond to one of its atoms is too low, by up to about half where that atom is much the lighter. The layer is held still too, so the stretch of a heavy atom's bond to one of its light atoms can be several times too low. The layer's copies are spectators, and whatever the equation names is added to them. Every structure has that same count, which stay whole on the slab but are arranged anew, and its energy is taken against the layer alone, as its own search arranged it, which needn't be the lowest way. What is added can squeeze the spectators into the rest of a small cell, which can cost more than on a wide face at this coverage. Only a metal atom that is added, bare or in a complex, may bond to spectators, and not if one of its ligands is their like. Any other bond to one counts as another species, and so as another step. Whether such a layer would form, or last at a process's temperature, isn't tested here.", "the_layer_alone_in_rev-vdW-DF2": {"copies_by_their_bonds": {"C to 1 Si (×3)": 3}}, "known_errors": ["Against 9 binding energies of H, O and small molecules on Ru, Rh and Ir, derived from measurements, the mean absolute error was 0.33 eV (29% of the mean size) in rev-vdW-DF2, 0.49 (43%) in r²SCAN+rVV10, 0.33 (29%) in optB88-vdW and 0.29 (25%) in RPBE. In rev-vdW-DF2, all of them were too strong. RPBE's error is mostly that of NH₃ and two alkanes, which it binds too weakly or not at all. In rev-vdW-DF2, 7 differences between them of over 0.2 eV (0.61 on average) were 25% off, and 100% had the right sign. So rev-vdW-DF2 missed our pass mark (0.2 eV and 25%, with differences under 50% off and 85% right in sign). Trends between faces are barely tested. No measured case had a halogen, a precursor or a large ligand, or was on Mo or a compound.", "That check is of clean faces. Among spectators only two values were checked, water's binding among O on Ru and CO's barrier to burning among O on Rh (with 0.44 of a layer, against the measured 0.5), and the mean absolute error was 0.18 eV (20% of the mean size) in rev-vdW-DF2, 0.33 (37%) in r²SCAN+rVV10, 0.18 (21%) in optB88-vdW and 0.27 (30%) in RPBE. These are too few for a pass.", "A lower arrangement may exist. A fragment that is no step's reactant has seldom had such a start.", "Of 161 random states and tops on covered faces, a search twice as long from another seed found one lower by over 0.1 eV for 29 (18%), by 1.12 eV at most, and only a higher one for 25. It found one for 1 of the 2 that had none.", "In 14 random cases with no spin in the narrower cells, VASP's r²SCAN+rVV10 gave the saddles' heights over their two ends within 0.008 eV of this program's on average (1.0% of their mean size), and 0.04 eV at worst."], "search": "The learned potential PET-MAD relaxed 112 starts, and then 64 changes to the lowest. The starts brought the free molecule down onto the layer or into a hole in it, or took its poses from the clean face, so a lower form may lie behind a barrier. Some were set aside, as it broke up (1 start). Another learned potential relaxed the lowest again. DFT relaxed 5 of the proposed structures.", "reaction": "SiH2Cl2(g) → SiH2Cl2*", "its_energy_eV": {"covered": {"rev-vdW-DF2": -0.46, "r²SCAN+rVV10": -0.48, "optB88-vdW": -0.58, "RPBE": 0.2, "range": "0.78 eV, 181% of their mean size (0.12 eV without RPBE)", "signs": "differ, but only by RPBE's"}, "clean": {"rev-vdW-DF2": -0.4, "r²SCAN+rVV10": -0.42, "optB88-vdW": -0.49, "RPBE": 0.21}}, "rise_from_the_clean_face_eV": {"rev-vdW-DF2": -0.06, "r²SCAN+rVV10": -0.06, "optB88-vdW": -0.09, "RPBE": 0.0, "range": "0.09 eV, of values near zero (0.03 eV without RPBE)", "signs": "too near zero to tell"}, "entrance": "PET-MAD pressed the molecule through the layer onto the slab and lifted it off in several ways, and DFT relaxed only the highest point of the lowest one or two, with the height of its centre held and springs that keep its bonds from stretching far, which can raise it. A point whose layer then moved by over 0.8 Å is passed over, so the easiest way in may be lower. It lay 5.5 Å from the slab, and at -0.17 eV against the free molecule in rev-vdW-DF2. So no clear barrier over the gas was seen, but the potential may hide one further in.", "in_rev-vdW-DF2": {"bonded": "it lies clear of the slab", "bonded_on_the_clean_face": "no bond to the slab", "bonds_to_the_slab_Å": "none, and the nearest contact is 3.11 Å", "own_bonds_Å": {"Cl1–Si2": 2.06, "Si2–H3": 1.48, "Si2–H4": 1.48, "Si2–Cl5": 2.06}, "bader_charge_e": -0.05, "bader_charges_e": {"Cl1": -0.76, "Si2": 2.73, "H3": -0.63, "H4": -0.64, "Cl5": -0.76}, "work_function_eV": {"the_layer_alone": 3.72, "with_it": 3.68}, "wavenumbers_cm-1": "22 25 28 41 45 83 174 490 540 556 676 830 890 2182 2207", "to_the_nearest_spectators_Å": ["Cl5–H(l) 2.95", "Cl5–H(l) 3.07", "Cl1–H(l) 3.08"], "structure_Å": "Cl1 0.00 0.00 3.08; Si2 0.12 -1.97 3.68; H3 -0.74 -2.80 2.79; H4 -0.27 -2.02 5.11; Cl5 2.07 -2.64 3.55; H(l) 3.84 -4.48 2.07; H(l) 4.04 -0.67 2.27; H(l) -0.45 2.99 2.46"}, "notes": ["Some of the clean face's values are from a cell of another width."], "doubts": ["Some of these results are doubtful; see the notes after them."], "notes_on_the_results": {"doubts": ["In rev-vdW-DF2 1 of 5 starts of SiH2Cl2* didn't stay as they were. The lowest of those became SiHCl2* + H*, 0.39 eV below the given state, which may be short-lived."]}, "run_times": ["a search for a fragment's layers with the learned potential PET-MAD (200 atoms): 3,803 s on 16 vCPUs (AMD EPYC).", "anneals by molecular dynamics, and relaxations with a learned potential, and not DFT (150 atoms): 98 s on one shared H100.", "relaxations with a learned potential, and not DFT, 2 runs (150 to 155 atoms): 2 s each on one shared H100.", "rev-vdW-DF2 relaxation of a slab in our DFT code, 9 runs (150 to 155 atoms): 101 to 1,971 s each on 16 vCPUs (AMD EPYC, Intel Xeon).", "rev-vdW-DF2 single point on a slab in our DFT code, with a search for lower electronic states, 5 runs (150 to 155 atoms): 87 to 2,162 s each on 16 vCPUs (AMD EPYC, Intel Xeon).", "a search for a fragment's poses with the learned potential PET-MAD (125 atoms): 690 s on 16 vCPUs (AMD EPYC).", "a search for a fragment's poses among spectators with the learned potential PET-MAD (155 atoms): 2,951 s on 16 vCPUs (Intel Xeon).", "r²SCAN+rVV10 single point on a slab in our DFT code, with a search for lower electronic states, 4 runs (150 to 155 atoms): 253 to 1,128 s each on 16 vCPUs (AMD EPYC, Intel Xeon).", "optB88-vdW single point on a slab in our DFT code, with a search for lower electronic states, 4 runs (150 to 155 atoms): 85 to 286 s each on 16 vCPUs (AMD EPYC, Intel Xeon).", "RPBE single point on a slab in our DFT code, with a search for lower electronic states, 4 runs (150 to 155 atoms): 64 to 105 s each on 16 vCPUs (AMD EPYC, Intel Xeon).", "rev-vdW-DF2 force constants of an adsorbate by finite differences in our DFT code (155 atoms): 936 s on 16 vCPUs (AMD EPYC).", "rev-vdW-DF2 relaxation with a molecule's height held in our DFT code, with the learned potential PET-MAD choosing the steps, 2 runs (155 atoms): 188 to 1,119 s each on 16 vCPUs (AMD EPYC, Intel Xeon).", "a run of our DFT code that needed more memory (155 atoms): 756 s on 16 vCPUs (AMD EPYC).", "rev-vdW-DF2 single point on a slab in our DFT code, with a search for lower electronic states (155 atoms): 401 s on 32 vCPUs (AMD EPYC)."]}